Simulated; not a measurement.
{"formula": "C24H28N2", "space_group": "P-1", "property": "spin–orbit splittings at the band edges", "method": {"name": "r²SCAN with spin–orbit coupling", "program": "dft", "known_error": "In our tests on 11 semiconductors with no atom heavier than tellurium, r²SCAN's split-off energies were typically 5% under the measured ones (in Carrier and Wei, arXiv:cond-mat/0403409), while its gaps are usually too narrow, and its spin splittings have had only one test against measurement (Sakano et al., arXiv:1205.3005)."}, "notes": ["The bands, and so the gap, were made self-consistent with spin–orbit coupling, with no atom moved.", "The crystal has an inversion, which with time reversal keeps every level twofold, so no band's spins are split.", "Coordinates of k are in the reciprocal axes of the conventional cell."], "caution": "The crystal's structure or ground state is in some doubt; see the notes after the results.", "values": {"r²SCAN_gap_without_the_coupling_eV": 1.67, "r²SCAN_gap_with_the_coupling_eV": 1.67, "valence_top_at": "near k = (−0.4, 0.04, 0.46)", "conduction_bottom_at": "zone-boundary point k = (0.5, −0.5, 0)", "valence_spin_splitting_meV": 0, "valence_spin_splitting_coefficient_α_eV_Å": 0, "conduction_spin_splitting_meV": 0, "conduction_spin_splitting_coefficient_α_eV_Å": 0}, "structure": {"cell": {"a": 7.169, "b": 7.777, "c": 9.032, "alpha": 105.38, "beta": 106.1, "gamma": 99.9}, "sites": [["C", "2i", 0.011, 0.3017, 0.2163], ["C", "2i", 0.1107, 0.5093, 0.2865], ["C", "2i", 0.171, 0.1951, 0.2285], ["C", "2i", 0.2148, 0.1244, 0.6506], ["C", "2i", 0.2536, 0.1706, 0.815], ["C", "2i", 0.2601, 0.5644, 0.2043], ["C", "2i", 0.2959, 0.9892, 0.5712], ["C", "2i", 0.3789, 0.0885, 0.9106], ["C", "2i", 0.4067, 0.1276, 0.078], ["C", "2i", 0.4201, 0.9093, 0.6591], ["C", "2i", 0.4109, 0.4479, 0.2115], ["C", "2i", 0.4701, 0.9577, 0.8313], ["H", "2i", -0.0031, 0.5868, 0.2742], ["H", "2i", 0.084, 0.7368, 0.9119], ["H", "2i", 0.0861, 0.7376, 0.7172], ["H", "2i", 0.1026, 0.0462, 0.1715], ["H", "2i", 0.1179, 0.1876, 0.5794], ["H", "2i", 0.1864, 0.2685, 0.8769], ["H", "2i", 0.1904, 0.5464, 0.4181], ["H", "2i", 0.2492, 0.2218, 0.3596], ["H", "2i", 0.1784, 0.5429, 0.0759], ["H", "2i", 0.258, 0.9478, 0.4398], ["H", "2i", 0.3413, 0.7109, 0.2615], ["H", "2i", 0.4786, 0.8044, 0.5963], ["H", "2i", 0.4938, 0.5243, 0.8597], ["H", "2i", 0.5125, 0.4871, 0.3396], ["N", "2i", 0.3068, 0.252, 0.1467]], "relaxed_in": "r²SCAN+rVV10", "starting_structure": "a measured one from the Crystallography Open Database"}, "ground_state": {"method": "r²SCAN+rVV10", "program": "dft", "energy_above_hull_meV_per_atom": 133, "magnetic_order": "none"}, "notes_on_the_results": {"notes": ["Without the coupling, neither edge is a threefold level that lies clear of the other bands, so no split-off energy is given.", "The remaining notes are on the crystal's structure and ground state.", "Its volume ends 5% smaller than in the measured structure from which it began. The calculation leaves out thermal and zero-point expansion.", "In our tests on crystals of molecules, so narrow a gap in r²SCAN+rVV10 was typically 25 to 40% narrower than HSE06's, which may itself be too narrow."]}, "run_times": {"this_property": ["r²SCAN single point, 2 runs (54 atoms): 6 s (36 k-points) and 14 s (96 k-points) on 16 vCPUs (AMD EPYC).", "r²SCAN single point with band energies, 3 runs (54 atoms, 36 k-points): from 9 s (bands at 15 k-points) to 17 s (bands at 94 k-points) on 16 vCPUs (AMD EPYC), summing to 36 s.", "r²SCAN+SOC single point with band energies (54 atoms, 36 k-points, with a search for the band edges over many further k-points): 22 s on 16 vCPUs (AMD EPYC).", "Together these used 21 vCPU-minutes."]}}